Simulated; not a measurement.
{"formula": "CuHgPuO5", "space_group": "C2/c", "property": "relaxed structure and formation energy", "method": {"name": "r²SCAN+U (U = 3 eV on Cu)", "program": "dft", "known_error": "On oxides, oxysalts and halides of mono- and divalent Cu in our tests, each left out of the fit of its elements' energies, it missed measured formation enthalpies by 0.02 eV per atom on average."}, "notes": ["A learned potential took the relaxation's first steps, and DFT finished it. No distortion of lower symmetry was looked for, except any that an order of spins or orbitals brings, so the crystal may be unstable against one.", "The values with spin–orbit coupling rest on a further run, with no atom moved and the spins started along c. All the others leave it out. With Pa to Cm we haven't tested the coupling's effect on the formation energy against measurement, and it can differ much between functionals and between programs.", "The hull is built from a list of measured and predicted phases of these elements, in the same method. Most of those were relaxed by a learned potential and then loosely by DFT, which in a few left the potential's cell as it was.", "The energies of the metals with a U, and of O₂, F₂ and Cl₂, each have a shift that is fitted to measured formation enthalpies.", "The density takes Pu's mass number as 244.", "A label such as O1 counts that element's sites, in the structure's order.", "Our list of phases has no other structure of this formula, so none was compared.", "A partly filled 5f shell has several states in r²SCAN, and a calculation can end in one that is up to 0.1 eV per atom above the lowest, with another gap and another ranking of the magnetic orders.", "The moments on plutonium are the spins alone, without the orbital moment, which opposes the spin and is usually as large or larger. The real moments on plutonium, and their order, may be quite different, or they may vanish.", "Plutonium has no stable isotope, so this crystal is radioactive.", "With spin–orbit coupling a gap in r²SCAN+U is usually too narrow, so it needn't be nearer the real one than the gap without.", "r²SCAN+U can choose the wrong magnetic order, or give one to a crystal that really has none."], "caution": "Some of these results are doubtful; see the notes after them.", "structure": {"cell": {"a": 6.558, "b": 10.621, "c": 7.569, "beta": 113.43}, "sites": [["Cu", "4e", 0, 0.0409, 0.25], ["Hg", "4e", 0, 0.4375, 0.25], ["Pu", "4c", 0.25, 0.25, 0], ["O", "4e", 0, 0.6768, 0.25], ["O", "8f", 0.0489, 0.1721, 0.0824], ["O", "8f", 0.2503, 0.4309, 0.16]], "relaxed_in": "r²SCAN+U (U = 3 eV on Cu)", "before_relaxation": {"source": "a calculated one from the Alexandria database", "space_group": "C2/c", "cell": {"a": 6.671, "b": 10.393, "c": 7.736, "beta": 112.88}, "sites": [["Cu", "4e", 0, 0.0408, 0.25], ["Hg", "4e", 0, 0.4341, 0.25], ["Pu", "4c", 0.25, 0.25, 0], ["O", "4e", 0, 0.6873, 0.25], ["O", "8f", 0.0464, 0.1652, 0.0765], ["O", "8f", 0.2361, 0.4318, 0.1405]]}}, "values": {"formation_energy_eV_per_atom": -1.618, "energy_above_hull_meV_per_atom": 84, "band_gap_eV": 0.56, "gap_is_direct": false, "least_direct_gap_eV": 0.65, "density_g_per_cm3": 8.08, "volume_Å3_per_atom": 15.12, "magnetic_order": "ferrimagnetic", "kind_of_order_is_decided_in_this_method": true, "net_moment_μB_per_formula_unit": 1.0, "formation_energy_with_spin_orbit_eV_per_atom": -1.674, "band_gap_with_spin_orbit_eV": 0.44, "dimensions_of_bonding": 3, "is_polar": false, "nearest_neighbours_Å": {"Pu–O": 1.86, "Cu–O": 1.9, "Hg–O": 2.01}, "neighbours": {"Cu": "4 O (2 at 1.90 and 2 at 1.99 Å) [CuO₄ tetrahedron, angles 91 to 122°]", "Hg": "3 O (2 at 2.01 and 1 at 2.54 Å, the nearest two 176° apart) [HgO₃, flat, with angles of 92 and 176°]", "Pu": "6 O (2 at 1.86, 2 at 2.10 and 2 at 2.27 Å, the nearest two 180° apart) [PuO₆ octahedron, uneven bonds, angles 86 to 94°]", "O1": "2 Pu at 2.10 Å (137° apart) and 1 Hg at 2.54 Å", "O2": "1 Pu at 1.86 Å and 1 Cu at 1.99 Å", "O3": "1 Cu at 1.90 Å, 1 Hg at 2.01 Å (Cu–O–Hg 124°) and 1 Pu at 2.27 Å"}, "shortest_distances_of_other_pairs_Å": {"Cu–Hg": 3.46, "Hg–Pu": 3.56, "Cu–Pu": 3.65, "Cu–Cu": 3.88, "Pu–Pu": 3.9}, "lowest_mixture_of_other_formulas": [{"formula": "PuO2", "space_group": "Fm-3m", "share_of_atoms": 0.375, "formation_energy_eV_per_atom": -3.679, "structure_is_from": "the Materials Project"}, {"formula": "CuO", "space_group": "C2/c", "share_of_atoms": 0.25, "formation_energy_eV_per_atom": -0.813, "structure_is_from": "the Materials Project"}, {"formula": "HgO", "space_group": "Pnma", "share_of_atoms": 0.25, "formation_energy_eV_per_atom": -0.477, "structure_is_from": "the Materials Project"}, {"formula": "O2", "share_of_atoms": 0.125}], "energy_above_that_mixture_meV_per_atom": 84}, "notes_on_the_results": {"notes": ["Through its 4 O, Cu shares corners with 2 Hg and 4 Pu. Through its 3 O, Hg shares corners with 2 Cu and 4 Pu. Through its 6 O, Pu shares corners with 4 Cu, 4 Hg and 2 Pu (Pu–O–Pu 137°).", "The formation energy is relative to Cu's fitted energy, solid Hg, distorted δ-Pu (not its usual form, antiferromagnetic in r²SCAN, unlike the real metal) and O₂'s fitted energy.", "Occupations of the d shells' natural orbitals, out of 1 for each spin, with U = 3 eV on Cu: Cu, majority 0.99 × 5 and minority 0.99 × 3, 0.98, 0.34.", "The electrons with a U may settle in several states, and this is the lowest that a search found in this cell.", "The band gap is indirect, from a point near k = (0.18, 0, −0.42) to a point near k = (0.54, 0, −0.21). Both edges of the gap belong to the majority spin. The least direct gap within one spin lies at a point near k = (0.47, 0, −0.3). r²SCAN puts the filled 5f levels of plutonium too high and the empty ones too low, so the real gap may be much wider than r²SCAN's, as it was by 1.5 to 2 eV in our tests of three dioxides. Here k is in the reciprocal axes of the conventional cell.", "Spin–orbit coupling changes the gap by at most a third, and on average narrows the direct gaps by under a third of the least one, so the bands are taken not to be inverted by it."]}, "run_times": {"relaxation_and_ground_state": ["The learned potential PET-OMat, first guess at the structure, which DFT may not use (16 atoms): 13 s on 4 vCPUs (AMD EPYC).", "r²SCAN+U single point, 9 runs (16 atoms): from 30 s (3×3×3 k-mesh, spin-polarised, light settings) to 2.1 min (63 k-points, spin-polarised, light settings) on 4 vCPUs (Intel Xeon), summing to 9.7 min.", "r²SCAN+U single point, 23 runs (spin-polarised): from 18 s (16 atoms, 63 k-points, light settings) to 4.8 min (32 atoms, 32 k-points, light settings) on 16 vCPUs (Intel Xeon), summing to 46 min.", "r²SCAN+U search for the lowest filling of the orbitals, 2 runs (16 atoms, spin-polarised, light settings): 34 s (18 k-points) and 2.2 min (12 k-points) on 4 vCPUs (Intel Xeon).", "r²SCAN+U relaxation, 2 runs (16 atoms, spin-polarised): 2.6 min (84 k-points, 8 steps) and 6.4 min (100 k-points, 13 steps) on 16 vCPUs (Intel Xeon).", "r²SCAN+U single point with band energies, 4 runs (16 atoms, spin-polarised): from 42 s (180 k-points, bands at 27 k-points) to 77 s (180 k-points, bands at 10 k-points) on 16 vCPUs (Intel Xeon), summing to 3.9 min.", "r²SCAN+U+SOC single point with band energies, 2 runs (16 atoms, 63 k-points): 3.4 min (bands at 18 k-points) and 15 min (with a search for the band edges over many further k-points) on 16 vCPUs (Intel Xeon).", "Together these used 21 vCPU-hours."]}}